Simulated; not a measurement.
{"material": "HfO2 with Ba on 6.25% of the cation sites and compensating vacancies on 3.12% of the O sites, as a (001) film at -2% biaxial strain", "series": ["HfO2 with n Ba on cation sites and n anion vacancies, in a cell of 32 formula units, as a (001) film at -2% strain: the number n changes", "Fluorite oxides with 2 Ba on cation sites and 2 anion vacancies, in a cell of 32 formula units, as a (001) film at -2% strain: the host changes", "HfO2 with 2 X on cation sites and 2 anion vacancies, in a cell of 32 formula units, as a (001) film at -2% strain: the element X changes", "HfO2 with 2 Ba on cation sites and 2 anion vacancies, in a cell of 32 formula units, as a (001) film: the strain changes"], "method": "Plane-wave PAW DFT in our DFT code, with static nuclei, in a neutral periodic cell of 32 formula units, Hf30Ba2O62. Structures were searched with the learned potential PET-MAD, which also proposed the steps, and relaxed on r²SCAN+rVV10's forces at the k-point (¼, ¼, ¼). Values in r²SCAN, PBEsol and LDA are each relaxed again in that functional, on its own lattice, and HSE06's are single points on the r²SCAN+rVV10 structures. Energies, gaps and charges are taken on four k-points that include Γ, after a search for lower electronic states, which also tries spin in the main method, and in the others if the gap is narrow. A gap is between the last filled and the first empty level there, a defect's included. The smooth cutoff is centred at 570 eV, or 510 eV in HSE06. The film is a bulk cell with no surfaces, whose plane is held at this strain from the same composition's stress-free polar phase (positive is tensile). It can stretch and shear out of that plane. The polar phase's long axis is a, its polar and spacer layers alternate along b, and its polar axis is c. Space groups are those of the pure oxides. Each phase was tested for a plateau by relaxing its atoms further, towards 0.001 eV/Å, and then its cell if they moved, and any fall of over 0.5 meV per formula unit was kept. The cations are in one fixed quasi-random arrangement. Coordinations are Hoppe's effective ones, with their weighted bond lengths. PET-MAD tried each compensating vacancy or guest anion on each site in turn, separately in each stress-free phase. With several such vacancies that reaches only a few of their arrangements, so a phase's lowest one may lie several to tens of meV per formula unit under the one that is given. The search for the tetragonal phase leans against forms in which Hf and Zr lose their eighth bond, and of two searches for a sevenfold phase, one that keeps it whole is preferred to one that half collapses. Each rival phase is clamped to the same plane, in the lowest of the orientations that fit it best. The polar phase has the film's named orientation, and is listed again in its own lowest one, which is the fair match for its rivals. Lattices are in the first one's axes. The orientations that are tried follow the pure phase's shape and symmetry, so with dopants or vacancies an untried one can lie lower. The other methods keep the main one's orientations, which needn't be their lowest, as the functionals differ in how far they favour a denser one. A phase that wasn't found may last in an orientation that fits less well. Two cells' levels are lined up by the mean electrostatic potential at their O atoms. There is no vibrational, surface or interface energy.", "known_errors": ["The checks against measurements give mean differences, for r²SCAN+rVV10 unless another method is named. Our marks were set beforehand. A value's is in brackets, and changes between compositions or stresses have to be within 50% of their size, with 80% going the right way.", "The polar phase's lattice constants, against measured ones of HfO2 with Ce, Y or Zr and of ZrO2: 0.6% off on 16 values (mark 1%). This met our marks.", "The HSE06 gap, against a film of Hf0.5Zr0.5O2: 6% too high on 1 value (mark 10%). This met our marks.", "The tetragonal phase's energy over the monoclinic's at 0 K, against the heats of that change in hot HfO2 and ZrO2: 28% too high on 2 values (mark 30%); the change is 98% off. This missed our marks.", "Whether the dopants with which one lab found a high remanent polarisation (Y, La, Sr, Ba, Nd, Sm and Er) favour polar over monoclinic HfO2, at 6.25%, more than those with a low one (Al, Ga, In, Mg, Co and Ni): 42 of 42 pairs go the right way. This met our marks. The order within either group wasn't tested.", "Which way HfO2's phases move with more Y, Sr, Ba, Mg or Ce, against experiment: 5 of 6 go the right way. This met our marks. The wrong one is Mg's.", "Other dopants weren't checked, nor the effects of vacancies or strain.", "VASP's r²SCAN+rVV10 differs by 6% on 23 energies (of 36 meV per formula unit on average).", "In undoped crystals, on 33 energies (of 47 meV per formula unit on average), the differences from the RPA are 6% for r²SCAN+rVV10, 33% for r²SCAN, 13% for PBEsol, 35% for LDA and 50% for HSE06.", "A doped cell's stress-free phases are searched twice, the second time harder. So a lower form may remain.", "Another quasi-random arrangement of the dopants changed 84 energies between phases by 24% on average, and 28 meV per formula unit at most."], "doubts": ["Some of these results are doubtful; see the notes after them."], "energy_over_the_polar_phase_meV_per_formula_unit": {"monoclinic (P2₁/c)": {"r²SCAN+rVV10": 20.6, "r²SCAN": 0.4, "PBEsol": 6.8, "LDA": 22.6, "HSE06": -11.8, "methods_agree_on_the_sign": "no"}, "antipolar orthorhombic (Pbca)": {"r²SCAN+rVV10": -56.3, "r²SCAN": -52.1, "PBEsol": -51.6, "LDA": -54.7, "HSE06": -62.1, "methods_agree_on_the_sign": "yes"}, "tetragonal (P4₂/nmc)": {"r²SCAN+rVV10": 11.5, "r²SCAN": 9.1, "PBEsol": 2.7, "LDA": 0.5, "HSE06": -3.1, "methods_agree_on_the_sign": "no"}, "best-oriented polar": {"r²SCAN+rVV10": -22.5, "r²SCAN": -21.6, "PBEsol": -21.7, "LDA": -22.7, "HSE06": -32.2, "methods_agree_on_the_sign": "yes"}}, "lowest_of_these": {"r²SCAN+rVV10": "antipolar", "r²SCAN": "antipolar", "PBEsol": "antipolar", "LDA": "antipolar", "HSE06": "antipolar"}, "changes": {"from": "HfO2 with Ba on 6.25% of the cation sites and compensating vacancies on 3.12% of the O sites, as a (001) film at 0% biaxial strain", "the monoclinic (P2₁/c) phase's energy over that of the polar phase in the film's named orientation, in meV per formula unit": {"r²SCAN+rVV10": -9.2, "r²SCAN": -12.3, "PBEsol": -3.1, "LDA": -1.1, "HSE06": -14.4, "methods_agree_on_the_sign": "too close to tell"}, "the antipolar orthorhombic (Pbca) phase's energy over that of the polar phase in the film's named orientation, in meV per formula unit": {"r²SCAN+rVV10": -30.0, "r²SCAN": -28.4, "PBEsol": -28.4, "LDA": -30.3, "HSE06": -38.1, "methods_agree_on_the_sign": "yes"}, "the tetragonal (P4₂/nmc) phase's energy over that of the polar phase in the film's named orientation, in meV per formula unit": {"r²SCAN+rVV10": -12.3, "r²SCAN": -11.9, "PBEsol": -12.5, "LDA": -13.4, "HSE06": -18.0, "methods_agree_on_the_sign": "yes", "note": "In the other case the tetragonal cell has lost many of its eighth bonds."}, "the best-oriented polar phase's energy over that of the polar phase in the film's named orientation, in meV per formula unit": {"r²SCAN+rVV10": -22.5, "r²SCAN": -21.6, "PBEsol": -21.7, "LDA": -22.7, "HSE06": -32.2, "methods_agree_on_the_sign": "yes"}, "the polar phase's gap, in eV": {"r²SCAN+rVV10": 0.04, "r²SCAN": 0.04, "PBEsol": 0.03, "LDA": 0.04, "HSE06": 0.05, "methods_agree_on_the_sign": "too close to tell"}, "the polar phase's last filled and first empty levels, in eV": {"HSE06": [0.09, 0.14]}}, "phases": {"polar orthorhombic (Pca2₁)": {"search": "PET-MAD relaxed 17 starts, of which 17 kept this phase, and r²SCAN+rVV10 refined 1.", "r²SCAN+rVV10": {"a_b_c_A": [5.173, 4.913, 5.171], "angles_deg": [90.2, 90.0, 90.0], "volume_per_cation_site_A3": 32.85, "by_element": {"Ba": {"coordination": 6.7, "bond_A": 2.583, "bader_charge_e": 1.52}, "Hf": {"coordination": 6.6, "bond_A": 2.111, "bader_charge_e": 2.71}, "O": {"coordination": 3.2, "bond_A": 2.111, "bader_charge_e": -1.36}}, "mean_anion_shifts_from_fluorite_A": {"tetragonal_along_a": 0.343, "polar_along_c": 0.313, "antipolar_along_c": 0.321}, "mean_stress_in_the_plane_GPa": -8.9, "rms_shift_from_the_pure_phase_A": 0.2}, "r²SCAN": {"a_b_c_A": [5.189, 4.929, 5.186], "angles_deg": [90.2, 90.0, 90.0]}, "PBEsol": {"a_b_c_A": [5.168, 4.916, 5.171], "angles_deg": [90.2, 90.0, 90.0]}, "LDA": {"a_b_c_A": [5.121, 4.873, 5.126], "angles_deg": [90.2, 90.1, 90.0]}, "gap_eV": {"r²SCAN+rVV10": 4.41, "r²SCAN": 4.45, "PBEsol": 3.84, "LDA": 3.82, "HSE06": 5.49}, "lowest_sites_found": [{"what": "anion vacancy", "bonded_sites": ["Ba", "Hf", "Hf"], "nearest_dopant_A": 2.0, "nearest_vacancy_A": 6.8}, {"what": "anion vacancy", "bonded_sites": ["Ba", "Hf", "Hf"], "nearest_dopant_A": 2.0, "nearest_vacancy_A": 6.8}]}, "monoclinic (P2₁/c)": {"search": "PET-MAD relaxed 20 starts, of which 20 kept this phase, and r²SCAN+rVV10 refined 4.", "r²SCAN+rVV10": {"a_b_c_A": [5.173, 4.913, 5.45], "angles_deg": [89.9, 97.0, 90.0], "volume_per_cation_site_A3": 34.37, "by_element": {"Ba": {"coordination": 6.5, "bond_A": 2.588, "bader_charge_e": 1.53}, "Hf": {"coordination": 6.2, "bond_A": 2.098, "bader_charge_e": 2.71}, "O": {"coordination": 3.1, "bond_A": 2.102, "bader_charge_e": -1.36}}, "mean_stress_in_the_plane_GPa": -6.8}, "r²SCAN": {"a_b_c_A": [5.189, 4.929, 5.491], "angles_deg": [89.9, 96.3, 90.0]}, "PBEsol": {"a_b_c_A": [5.168, 4.916, 5.445], "angles_deg": [89.9, 97.5, 90.0]}, "LDA": {"a_b_c_A": [5.121, 4.873, 5.39], "angles_deg": [89.9, 97.7, 90.0]}, "gap_eV": {"r²SCAN+rVV10": 4.37, "r²SCAN": 4.39, "PBEsol": 3.79, "LDA": 3.76, "HSE06": 5.44}, "last_filled_and_first_empty_levels'_shifts_from_the_polar_phase_eV": {"HSE06": [-0.17, -0.23]}, "lowest_sites_found": [{"what": "anion vacancy", "bonded_sites": ["Ba", "Hf", "Hf"], "nearest_dopant_A": 2.0, "nearest_vacancy_A": 6.2}, {"what": "anion vacancy", "bonded_sites": ["Ba", "Hf", "Hf"], "nearest_dopant_A": 2.0, "nearest_vacancy_A": 6.2}]}, "antipolar orthorhombic (Pbca)": {"search": "PET-MAD relaxed 17 starts, of which 17 kept this phase, and r²SCAN+rVV10 refined 1.", "r²SCAN+rVV10": {"a_b_c_A": [5.173, 4.913, 5.276], "angles_deg": [90.0, 89.6, 90.0], "volume_per_cation_site_A3": 33.52, "by_element": {"Ba": {"coordination": 7.0, "bond_A": 2.63, "bader_charge_e": 1.53}, "Hf": {"coordination": 6.5, "bond_A": 2.126, "bader_charge_e": 2.72}, "O": {"coordination": 3.2, "bond_A": 2.126, "bader_charge_e": -1.36}}, "mean_stress_in_the_plane_GPa": -0.1}, "r²SCAN": {"a_b_c_A": [5.189, 4.929, 5.289], "angles_deg": [90.0, 89.5, 90.0]}, "PBEsol": {"a_b_c_A": [5.168, 4.916, 5.273], "angles_deg": [90.0, 89.6, 90.0]}, "LDA": {"a_b_c_A": [5.121, 4.873, 5.228], "angles_deg": [90.0, 89.6, 90.0]}, "gap_eV": {"r²SCAN+rVV10": 4.59, "r²SCAN": 4.62, "PBEsol": 4.03, "LDA": 3.98, "HSE06": 5.73}, "last_filled_and_first_empty_levels'_shifts_from_the_polar_phase_eV": {"HSE06": [-0.2, 0.03]}, "lowest_sites_found": [{"what": "anion vacancy", "bonded_sites": ["Ba", "Hf", "Hf"], "nearest_dopant_A": 2.0, "nearest_vacancy_A": 6.5}, {"what": "anion vacancy", "bonded_sites": ["Ba", "Hf", "Hf"], "nearest_dopant_A": 2.0, "nearest_vacancy_A": 6.5}]}, "tetragonal (P4₂/nmc)": {"search": "PET-MAD relaxed 17 starts, of which 17 kept this phase, and r²SCAN+rVV10 refined 1.", "r²SCAN+rVV10": {"a_b_c_A": [5.173, 4.913, 5.239], "angles_deg": [89.2, 89.2, 90.0], "volume_per_cation_site_A3": 33.28, "by_element": {"Ba": {"coordination": 7.6, "bond_A": 2.61, "bader_charge_e": 1.54}, "Hf": {"coordination": 6.6, "bond_A": 2.122, "bader_charge_e": 2.72}, "O": {"coordination": 3.3, "bond_A": 2.127, "bader_charge_e": -1.37}}, "mean_stress_in_the_plane_GPa": -6.3, "rms_shift_from_the_pure_phase_A": 0.41, "share_of_Hf_and_Zr_with_eight_bonds_of_those_that_vacancies_allow": 0.31}, "r²SCAN": {"a_b_c_A": [5.189, 4.929, 5.256], "angles_deg": [89.2, 89.2, 90.0]}, "PBEsol": {"a_b_c_A": [5.168, 4.916, 5.233], "angles_deg": [89.2, 89.2, 90.0]}, "LDA": {"a_b_c_A": [5.121, 4.873, 5.184], "angles_deg": [89.2, 89.2, 90.0]}, "gap_eV": {"r²SCAN+rVV10": 4.65, "r²SCAN": 4.68, "PBEsol": 4.11, "LDA": 4.05, "HSE06": 5.81}, "last_filled_and_first_empty_levels'_shifts_from_the_polar_phase_eV": {"HSE06": [-0.13, 0.18]}, "lowest_sites_found": [{"what": "anion vacancy", "bonded_sites": ["Ba", "Hf", "Hf", "Hf"], "nearest_dopant_A": 2.0, "nearest_vacancy_A": 5.8}, {"what": "anion vacancy", "bonded_sites": ["Ba", "Hf", "Hf", "Hf"], "nearest_dopant_A": 2.1, "nearest_vacancy_A": 5.8}]}, "non-polar orthorhombic (Pbcn)": {"search": "PET-MAD relaxed 17 starts, of which 17 kept this phase, and r²SCAN+rVV10 refined 1.", "not_found": "In r²SCAN+rVV10 it relaxed to a structure nearer to the monoclinic phase. It ended 0.35 Å rms from the pure monoclinic phase, with 6 atoms over 0.7 Å from its sites, and 41% of the way to the polar phase. That end lies at +20.7 meV per formula unit from the polar phase."}, "best-oriented polar": {"search": "PET-MAD relaxed 17 starts, of which 17 kept this phase, and r²SCAN+rVV10 refined 1.", "r²SCAN+rVV10": {"a_b_c_A": [5.173, 4.913, 5.297], "volume_per_cation_site_A3": 33.65, "by_element": {"Ba": {"coordination": 6.7, "bond_A": 2.604, "bader_charge_e": 1.53}, "Hf": {"coordination": 6.5, "bond_A": 2.123, "bader_charge_e": 2.72}, "O": {"coordination": 3.2, "bond_A": 2.124, "bader_charge_e": -1.36}}, "mean_stress_in_the_plane_GPa": -0.9}, "r²SCAN": {"a_b_c_A": [5.189, 4.929, 5.313]}, "PBEsol": {"a_b_c_A": [5.168, 4.916, 5.293]}, "LDA": {"a_b_c_A": [5.121, 4.873, 5.245]}, "gap_eV": {"r²SCAN+rVV10": 4.42, "r²SCAN": 4.46, "PBEsol": 3.85, "LDA": 3.83, "HSE06": 5.5}, "last_filled_and_first_empty_levels'_shifts_from_the_polar_phase_eV": {"HSE06": [-0.08, -0.08]}}}, "r²SCAN+rVV10_structure_of_the_polar_phase": {"cell_A": [[10.345, 0.0, 0.0], [0.0, 9.826, 0.0], [-0.004, -0.036, 10.342]], "fractional_positions": {"Ba": "0.9932 0.9597 0.9941; 0.2575 0.4606 0.2434", "Hf": "0.0203 0.0144 0.4939; 0.9797 0.2449 0.2461; 0.9806 0.2453 0.7500; 0.0131 0.5228 0.0019; 0.0192 0.5126 0.5007; 0.9885 0.7400 0.2610; 0.9874 0.7355 0.7303; 0.2330 0.0230 0.2565; 0.2339 0.0100 0.7458; 0.2552 0.2330 0.9804; 0.2682 0.2406 0.5109; 0.2314 0.5131 0.7477; 0.2697 0.7459 0.9979; 0.2697 0.7430 0.4973; 0.5163 0.0164 0.0038; 0.5206 0.0114 0.5031; 0.5031 0.2349 0.2608; 0.4855 0.2437 0.7539; 0.5088 0.5121 0.9965; 0.5160 0.5169 0.4997; 0.4787 0.7477 0.2517; 0.4827 0.7443 0.7499; 0.7414 0.0132 0.2483; 0.7345 0.0159 0.7473; 0.7669 0.2467 0.0002; 0.7721 0.2452 0.5015; 0.7306 0.5135 0.2547; 0.7323 0.5129 0.7541; 0.7449 0.7364 0.0131; 0.7650 0.7444 0.5036", "O": "0.1417 0.1667 0.1317; 0.1264 0.1692 0.3759; 0.1268 0.1504 0.6226; 0.1224 0.1572 0.8630; 0.0379 0.4203 0.1735; 0.1888 0.4194 0.4827; 0.0568 0.4261 0.6988; 0.1870 0.4233 0.9497; 0.1092 0.6885 0.1089; 0.1214 0.6494 0.3776; 0.1320 0.6536 0.6208; 0.1169 0.6573 0.8674; 0.0596 0.9304 0.2454; 0.1973 0.9288 0.4528; 0.0608 0.9178 0.6944; 0.2093 0.9149 0.9202; 0.3831 0.1389 0.1261; 0.3772 0.1087 0.3744; 0.3852 0.1073 0.6255; 0.3733 0.1013 0.8721; 0.4295 0.3457 0.4259; 0.3129 0.3341 0.6992; 0.4290 0.3403 0.9357; 0.3873 0.6243 0.1151; 0.3801 0.6156 0.3807; 0.3793 0.6035 0.6255; 0.3668 0.6072 0.8710; 0.3179 0.8589 0.1761; 0.4361 0.8483 0.4292; 0.3194 0.8397 0.6794; 0.4509 0.8408 0.9322; 0.6336 0.1481 0.1270; 0.6283 0.1462 0.3790; 0.6322 0.1544 0.6262; 0.6158 0.1487 0.8795; 0.5373 0.4150 0.1828; 0.6786 0.4117 0.4304; 0.5650 0.4183 0.6873; 0.6821 0.4198 0.9346; 0.6237 0.6435 0.1316; 0.6204 0.6541 0.3771; 0.6311 0.6501 0.6281; 0.6155 0.6490 0.8767; 0.5722 0.9141 0.1796; 0.6899 0.9151 0.4315; 0.5677 0.9149 0.6806; 0.7059 0.9194 0.9366; 0.8750 0.1173 0.1283; 0.8738 0.1052 0.3755; 0.8816 0.1051 0.6208; 0.8580 0.1249 0.8639; 0.7983 0.3400 0.1884; 0.9343 0.3447 0.4294; 0.8128 0.3451 0.6766; 0.9250 0.3585 0.9245; 0.8677 0.6047 0.1245; 0.8664 0.6078 0.3742; 0.8772 0.6004 0.6239; 0.8712 0.6487 0.8809; 0.8252 0.8449 0.1745; 0.9398 0.8318 0.4565; 0.8159 0.8410 0.6897"}}, "notes_on_the_results": {"doubts": ["The cell that is listed as the monoclinic phase is strongly distorted, and lies 36% of the way to the tetragonal phase.", "The cell that is listed as tetragonal is so only on average. It has distorted with the cell's own period, and only 31% of the Hf and Zr that could have eight bonds keep them. An undistorted tetragonal phase would lie higher."]}, "run_times": ["one phase's search with PET-MAD, and its r²SCAN+rVV10 relaxations in our DFT code, 5 runs (94 atoms): 995 to 1,939 s each on 4 vCPUs (AMD EPYC).", "one phase's search with PET-MAD, and its r²SCAN+rVV10 relaxations in our DFT code, 5 runs (94 atoms): 2,187 to 3,698 s each on 8 vCPUs (AMD EPYC).", "tighter r²SCAN+rVV10 relaxations of the phases in our DFT code, 6 runs (94 atoms): 53 to 105 s each on 8 vCPUs (AMD EPYC, AMD EPYC 9755).", "one phase's r²SCAN+rVV10 relaxations in our DFT code as a clamped film, with starts and steps from PET-MAD, 6 runs (94 atoms): 145 to 318 s each on 8 vCPUs (AMD EPYC 9755, Intel Xeon).", "r²SCAN+rVV10 single points in our DFT code, with a search for lower electronic states and Bader charges (94 atoms): 2,133 s on 8 vCPUs (AMD EPYC 9755).", "the phases, bands and saddle relaxed again in r²SCAN, in our DFT code, with steps from PET-MAD (94 atoms): 975 s on 8 vCPUs (AMD EPYC 9755).", "tighter r²SCAN relaxations of the phases in our DFT code (94 atoms): 329 s on 8 vCPUs (AMD EPYC 9755).", "r²SCAN single points in our DFT code, with a search for lower electronic states (94 atoms): 740 s on 8 vCPUs (AMD EPYC 9755).", "the phases, bands and saddle relaxed again in PBEsol, in our DFT code, with steps from PET-MAD (94 atoms): 914 s on 8 vCPUs (AMD EPYC 9755).", "tighter PBEsol relaxations of the phases in our DFT code (94 atoms): 289 s on 8 vCPUs (AMD EPYC 9755).", "PBEsol single points in our DFT code, with a search for lower electronic states (94 atoms): 212 s on 8 vCPUs (AMD EPYC 9755).", "the phases, bands and saddle relaxed again in LDA, in our DFT code, with steps from PET-MAD (94 atoms): 750 s on 8 vCPUs (AMD EPYC 9755).", "tighter LDA relaxations of the phases in our DFT code (94 atoms): 274 s on 8 vCPUs (AMD EPYC 9755).", "LDA single points in our DFT code, with a search for lower electronic states (94 atoms): 200 s on 8 vCPUs (AMD EPYC 9755).", "HSE06 single points in our DFT code, with a search for lower electronic states (94 atoms): 63 s on one H100."]}